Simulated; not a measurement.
{"material": "amorphous Si₇₇Mg₂₃ oxynitride with 43% N", "family": "silicate glasses and oxynitrides", "design": {"base": "Si", "second": "Mg", "second_percent": 23, "third": null, "third_percent": 0, "fourth": null, "fourth_percent": 0, "nitrogen": 43}, "nominal_atomic_percent": {"Mg": 9.36, "N": 25.5, "O": 33.8, "Si": 31.34}, "method": "One cell of this glass, which learned potentials quenched from the melt and DFT then relaxed. One cell's values scatter about the glass's. Springs kept the hot anions from pairing. So fast a quench leaves more disorder than a real glass has, and the composition may really crystallise or unmix. VASP then calculated the cells in r²SCAN+rVV10 at one k-point, without spin. A cell counts as relaxed if no force is over 0.15 eV/Å. A learned potential proposes how the ions follow a strain or a field, and directions in which it slides are pinned. That can leave one cell's modulus a fifth too high. The moduli are Voigt's averages, an upper bound. Neighbours are counted within 1.32 times the cation's usual distance to its three nearest anions, and their means are over the cations. The mean bond length averages each kind of bond's median. The formation energy is from the elements' crystals and molecules, whose runs had their own cutoff and k-meshes, with no correction. The electrons' responses are plain r²SCAN's. The spectrum is of independent electrons on a finer mesh, with the empty bands raised by HSE06's shift. Tauc's line is fitted where α is 30,000 to 200,000 per cm, and no gap is given where it ends well below the cells' lowest transitions. The index is at 633 nm, from ε∞ in a finite field, with that spectrum's dispersion.", "check_against_measurements": {"summary": "Against measurements on dense films and bulk glasses of oxides and oxynitrides, this method's mean error, and its root-mean-square error in a change, were: density 1% low and 5% (45 cases); Young's modulus 18% low and 21% (29 cases); index 1% high and 3% (34 cases); dielectric constant κ 3% low and 37% (76 cases); Tauc gap 13% low and 23% (31 cases, and 1 with no value). Over amorphous materials of all sorts, they were 1% high and 2% for 50 bond lengths, and 1% high and 13% for 53 coordination numbers. No formation energy or thermal conductivity was compared.", "properties": {"density": {"bar": "met", "least_change_taken_as_resolved": "12%"}, "Young's modulus": {"bar": "missed, with an error in a change of 21% (23% among films), against a bar of 11% and 64% for predicting no change", "least_change_taken_as_resolved": "26%"}, "refractive index": {"bar": "missed, with an error in a change of 4.1% among films, against a bar of 3.5% and 19% for predicting no change", "least_change_taken_as_resolved": "7%"}, "dielectric constant κ": {"bar": "missed, with an error in a change of 37% (45% among films), against a bar of 15% and 90% for predicting no change", "least_change_taken_as_resolved": "57%"}, "Tauc gap": {"bar": "missed, with an error in a change of 23%, against a bar of 9% and 39% for predicting no change", "least_change_taken_as_resolved": "26%"}, "mean bond length": {"bar": "missed, with an error in a change of 2.7% among films, against a bar of 2% and 22% for predicting no change", "least_change_taken_as_resolved": "4%"}, "mean coordination number": {"bar": "missed, with an error in a change of 13% (15% among films), against a bar of 10% and 69% for predicting no change", "least_change_taken_as_resolved": "17%"}}}, "atoms_in_the_cell": {"Mg": 10, "N": 26, "O": 35, "Si": 32}, "density_g_per_cm3": 2.802, "youngs_modulus_gpa": 132.877, "mean_coordination": 4.167, "mean_bond_length_angstrom": 1.796, "formation_energy_ev_per_atom": -2.084, "static_dielectric_constant": 7.136, "refractive_index": 1.759, "tauc_gap_ev": 5.101, "bulk_modulus_gpa": 94.301, "shear_modulus_gpa": 52.514, "electronic_dielectric_constant": 3.029, "hse06_gap_between_levels_at_gamma_ev": 4.298, "failures": [], "structure_from_the_learned_potential": {"cubic_cell_side_angstrom": 10.706, "positions_angstrom": {"Mg": [[5.86, 2.187, 3.159], [6.314, 10.647, 1.32], [5.713, 1.559, 7.543], [0.331, 9.765, 0.535], [3.866, 3.72, 4.113], [4.902, 8.872, 6.544], [0.993, 2.581, 1.774], [9.655, 5.826, 10.037], [7.116, 3.395, 5.763], [0.236, 10.549, 4.0]], "N": [[9.469, 10.015, 9.719], [2.573, 10.374, 4.744], [9.09, 3.806, 5.777], [0.377, 8.739, 5.378], [1.391, 6.567, 1.843], [4.129, 5.298, 8.862], [5.122, 9.629, 0.106], [5.881, 6.521, 10.642], [10.56, 7.701, 10.644], [6.1, 8.333, 4.906], [7.159, 8.975, 2.245], [2.122, 3.569, 8.413], [9.901, 1.334, 4.817], [9.761, 10.376, 2.104], [2.062, 3.959, 2.752], [3.027, 1.537, 6.865], [2.333, 8.763, 0.388], [9.688, 2.602, 1.95], [2.788, 5.65, 4.333], [5.862, 3.947, 4.17], [8.52, 9.819, 4.38], [4.547, 8.109, 2.253], [3.945, 1.685, 4.023], [10.616, 5.412, 3.932], [1.235, 3.426, 5.472], [3.954, 5.575, 1.254]], "O": [[3.705, 10.485, 2.104], [7.923, 0.904, 0.524], [6.182, 6.46, 2.797], [0.443, 2.625, 10.337], [5.035, 0.105, 6.105], [1.812, 6.088, 9.82], [2.166, 5.889, 7.069], [6.865, 0.095, 8.897], [1.452, 0.905, 2.637], [7.652, 1.212, 3.075], [7.506, 4.318, 2.163], [0.26, 2.061, 7.206], [6.606, 5.896, 8.122], [7.235, 1.42, 5.68], [7.964, 5.789, 4.407], [9.757, 6.432, 6.213], [10.463, 8.077, 8.031], [9.732, 5.42, 1.413], [5.98, 8.397, 8.485], [8.408, 8.495, 6.632], [8.863, 1.894, 8.967], [3.159, 8.015, 5.909], [8.671, 3.893, 10.547], [4.196, 10.035, 8.287], [1.941, 9.813, 7.317], [5.361, 1.69, 1.341], [10.159, 4.489, 8.696], [2.048, 0.882, 9.283], [3.026, 2.657, 0.222], [8.29, 7.368, 9.462], [4.814, 1.596, 9.316], [9.624, 7.741, 2.811], [5.457, 3.767, 10.605], [5.772, 3.574, 7.201], [4.661, 5.898, 6.324]], "Si": [[8.329, 0.848, 4.649], [8.905, 3.974, 1.451], [5.17, 6.753, 1.472], [6.002, 8.235, 3.2], [5.296, 5.06, 7.602], [1.96, 2.463, 9.7], [2.624, 5.514, 2.356], [7.597, 8.849, 5.326], [3.802, 9.217, 1.078], [4.758, 5.187, 10.432], [10.509, 6.396, 2.518], [2.838, 0.237, 8.03], [2.89, 0.546, 3.241], [9.737, 3.183, 9.468], [1.748, 2.721, 6.955], [2.438, 5.261, 8.561], [1.466, 7.321, 0.239], [10.047, 7.99, 6.48], [9.37, 5.308, 5.139], [5.511, 9.84, 9.265], [8.34, 0.496, 9.645], [1.908, 9.19, 5.808], [3.735, 0.802, 5.466], [9.667, 8.411, 9.408], [1.363, 4.558, 4.221], [8.898, 1.142, 1.891], [6.698, 7.092, 9.219], [10.292, 2.641, 5.772], [4.707, 2.32, 0.017], [6.854, 5.046, 3.464], [8.756, 9.149, 2.743], [3.162, 6.36, 5.853]]}}, "structure_relaxed_by_dft": {"cubic_cell_side_angstrom": 10.698, "positions_angstrom": {"Mg": [[5.856, 2.189, 3.146], [6.303, 10.629, 1.334], [5.81, 1.534, 7.516], [0.332, 9.767, 0.541], [3.878, 3.73, 4.102], [4.894, 8.859, 6.565], [0.976, 2.567, 1.773], [9.645, 5.839, 10.033], [7.107, 3.396, 5.753], [0.241, 10.532, 3.996]], "N": [[9.484, 10.029, 9.713], [2.572, 10.366, 4.735], [9.077, 3.804, 5.768], [0.368, 8.738, 5.372], [1.391, 6.573, 1.843], [4.126, 5.292, 8.852], [5.12, 9.617, 0.107], [5.882, 6.516, 10.629], [10.548, 7.698, 10.64], [6.078, 8.318, 4.91], [7.143, 8.961, 2.249], [2.116, 3.568, 8.404], [9.899, 1.329, 4.807], [9.745, 10.37, 2.115], [2.057, 3.951, 2.743], [3.003, 1.53, 6.856], [2.325, 8.773, 0.393], [9.664, 2.609, 1.947], [2.793, 5.633, 4.335], [5.87, 3.941, 4.168], [8.494, 9.804, 4.392], [4.528, 8.102, 2.253], [3.944, 1.689, 4.021], [10.61, 5.404, 3.928], [1.223, 3.419, 5.47], [3.956, 5.562, 1.249]], "O": [[3.72, 10.491, 2.105], [7.912, 0.896, 0.529], [6.161, 6.455, 2.804], [0.442, 2.633, 10.328], [5.031, 0.105, 6.111], [1.819, 6.083, 9.824], [2.165, 5.888, 7.061], [6.88, 0.079, 8.881], [1.449, 0.895, 2.619], [7.638, 1.208, 3.095], [7.491, 4.345, 2.142], [0.238, 2.06, 7.213], [6.61, 5.885, 8.122], [7.249, 1.412, 5.73], [7.967, 5.802, 4.395], [9.764, 6.424, 6.216], [10.463, 8.074, 8.033], [9.728, 5.423, 1.408], [5.968, 8.396, 8.473], [8.396, 8.473, 6.636], [8.842, 1.907, 8.963], [3.16, 8.009, 5.892], [8.66, 3.91, 10.526], [4.177, 10.009, 8.281], [1.936, 9.802, 7.304], [5.367, 1.687, 1.335], [10.155, 4.507, 8.682], [2.047, 0.883, 9.279], [3.052, 2.66, 0.202], [8.282, 7.384, 9.459], [4.854, 1.555, 9.294], [9.606, 7.731, 2.815], [5.479, 3.756, 10.571], [5.77, 3.559, 7.196], [4.662, 5.889, 6.327]], "Si": [[8.324, 0.836, 4.669], [8.888, 3.984, 1.44], [5.159, 6.756, 1.461], [5.982, 8.226, 3.205], [5.299, 5.048, 7.602], [1.963, 2.465, 9.693], [2.617, 5.507, 2.344], [7.579, 8.82, 5.332], [3.796, 9.22, 1.079], [4.764, 5.174, 10.421], [10.504, 6.396, 2.52], [2.83, 0.236, 8.021], [2.889, 0.55, 3.238], [9.73, 3.195, 9.45], [1.731, 2.716, 6.952], [2.433, 5.259, 8.556], [1.463, 7.327, 0.237], [10.043, 7.983, 6.483], [9.366, 5.308, 5.138], [5.497, 9.85, 9.26], [8.339, 0.501, 9.64], [1.901, 9.18, 5.795], [3.731, 0.806, 5.464], [9.666, 8.422, 9.407], [1.362, 4.546, 4.218], [8.883, 1.145, 1.902], [6.693, 7.094, 9.21], [10.27, 2.633, 5.77], [4.729, 2.307, 10.695], [6.85, 5.052, 3.463], [8.741, 9.142, 2.75], [3.165, 6.354, 5.845]]}}, "run_times": ["melt and quench on the learned potential PET-MAD-S 1.6 (with VASP's single points, to correct its pressure), 6 runs (101 to 103 atoms): 4,157 to 6,533 s each on 4 vCPUs (AMD EPYC, Intel Xeon).", "r²SCAN+rVV10 relaxation in VASP, 6 runs (101 to 103 atoms): 209 to 310 s each on 16 vCPUs (AMD EPYC, Intel Xeon).", "r²SCAN response to a field in VASP, 4 runs (101 to 103 atoms): 407 to 1,115 s each on 16 vCPUs (AMD EPYC, Intel Xeon).", "r²SCAN+rVV10 force constants in VASP, 4 runs (101 to 103 atoms): 454 to 804 s each on 16 vCPUs (AMD EPYC, Intel Xeon).", "r²SCAN+rVV10 elastic constants in VASP, 6 runs (101 to 103 atoms): 683 to 1,232 s each on 16 vCPUs (AMD EPYC, Intel Xeon).", "HSE06 levels in VASP, 4 runs (101 to 103 atoms): 119 to 197 s each on 16 vCPUs (AMD EPYC).", "r²SCAN optical spectrum in VASP, 4 runs (101 to 103 atoms): 528 to 727 s each on 16 vCPUs (AMD EPYC)."]}